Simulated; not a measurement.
{"material": "amorphous Mg₀.₈Ba₀.₂O₁ on monolayer WS₂", "family": "amorphous insulators on monolayer channels", "design": {"channel": "WS2", "host": "Mg", "guest": "Ba", "share": 0.2, "nitrogen": 0}, "what": "one periodic stack of amorphous Mg₀.₈Ba₀.₂O₁ and monolayer WS₂, with two interfaces", "formula": "Ba13Mg52W12H8O69S24", "method": "A stack is periodic, with one perfect trigonal prismatic sheet of 12 formula units between the two faces of a film of the insulator. The film was melted and quenched alone by the learned potential PET-MAD, with every mass set to 25 u, and four hydrogens on each face, which extra anions balance (two H₂O in an oxide). Restraints kept it within 21 Å, the anions apart, and each hydrogen on an anion near its face. That potential, with D3's dispersion, laid the sheet on the film and set the stack's height. Then r²SCAN+rVV10 relaxed its atoms for up to about eight steps at Γ, and r²SCAN at one other k-point lined up the sheet and the film's middle by the potentials at their atoms. The insulator's edges are medians over 6 cells of the glass alone, which PET-MAD quenched and r²SCAN relaxed. They are from PBE0 with 1/ε∞ of exact exchange, in one snapshot of PET-MAD's zero-point and 300 K vibrations. The sheet is cut from the 2H crystal, as r²SCAN+rVV10 relaxes that. Its edges are the free sheet's in HSE06, each moved as spin–orbit coupling moves r²SCAN's. The code is our DFT code, but for the crystal, the spin–orbit shifts and the glass's ε∞, which are VASP's.", "check_against_measurements": {"summary": "This method failed its check, against 20 barriers for holes by photoemission on MoS₂ and WS₂ of one or more layers. A change of insulator was 1.31 eV off (root mean square), where 0.5 was allowed and predicting no change gives 1.28. The values were 1.0 eV off, and the worst, one each of TiO₂ and ZnO, 2.5 eV. Three changes of channel on silica were 0.95 eV off, against 0.57. Six conduction edges by internal photoemission were from 0.4 eV too low to 1.4 eV too high. These figures are from before hydrogen was tethered to the anions in the melt. The channel's gap, which the barrier for electrons subtracts, is unchecked, as are the density, the permittivity and the bonds.", "properties": {}}, "caveats": ["The barriers rest on the dipoles of the film's faces, which the potential and the assumed amount of hydrogen set, and the standard errors leave that out. The potential feels no long-range field, and nothing keeps a film unpolarised. So a stack's barriers are for the film's middle, between faces whose own can differ by 2 eV. An insulator that is grown on a sheet may meet it quite differently, and its screening of the sheet's gap isn't included.", "A stack has a gap if r²SCAN gives it over 0.3 eV at its one k-point. The others are averaged in, and the mean is unsound if they are the majority.", "By our own rule, a cell is partly crystallised if its cations' strongest Bragg peak is over half a perfect crystal's. Glassy ones have 0.15 to 0.4 of it, and some lie between.", "The hybrid's gaps of these glasses can miss those of real films by about 2 eV either way. Silica's is 9.9 eV against a measured 8.9 (Afanas'ev and Stesmans, 2000).", "The quick quench leaves defects in some films, such as molecules of water, or silicon with under four anions."], "this_stack": {"electron_barrier_ev": 3.684, "hole_barrier_ev": -0.381, "r2scan_gap_at_one_k_point_ev": 0.128}, "mean_of_all_stacks": {"electron_barrier_ev": 3.209, "hole_barrier_ev": 0.093, "percent_with_a_gap": 75.0}, "partly_crystallised": false, "strongest_bragg_peak_of_the_cations": 0.148, "closest_pair_across_without_hydrogen": {"atoms": "S–O", "angstrom": 2.82}, "hydrogens_on_no_anion": 0, "oxygens_with_two_or_more_hydrogens": 0, "quench_ps": 15.0, "structure_from_learned_potential": {"lattice_angstrom": [[10.97, 0.0, 0.0], [-5.485, 9.5, 0.0], [0.0, 0.0, 26.889]], "sites_fractional": [["W", 0.1956, 0.6577, 0.0523], ["S", 0.8638, 0.3247, 0.995], ["S", 0.8612, 0.3247, 0.1115], ["W", 0.3606, 0.9895, 0.0527], ["S", 0.0278, 0.6579, 0.9946], ["S", 0.0296, 0.6569, 0.1105], ["W", 0.1959, 0.1573, 0.0552], ["S", 0.8621, 0.8241, 0.9958], ["S", 0.8618, 0.8236, 0.1116], ["W", 0.3621, 0.4912, 0.0535], ["S", 0.0319, 0.1587, 0.9974], ["S", 0.0281, 0.1578, 0.1127], ["W", 0.5281, 0.8233, 0.052], ["S", 0.1947, 0.4892, 0.995], ["S", 0.1956, 0.4925, 0.1112], ["W", 0.5285, 0.326, 0.0532], ["S", 0.1936, 0.9913, 0.9957], ["S", 0.1953, 0.9889, 0.1122], ["W", 0.6945, 0.6571, 0.0533], ["S", 0.359, 0.322, 0.9961], ["S", 0.3635, 0.3266, 0.1122], ["W", 0.8638, 0.9911, 0.0535], ["S", 0.5283, 0.6563, 0.9948], ["S", 0.5285, 0.6586, 0.1112], ["W", 0.6968, 0.1585, 0.0524], ["S", 0.3619, 0.8243, 0.9939], ["S", 0.3619, 0.8238, 0.1104], ["W", 0.862, 0.4908, 0.053], ["S", 0.5287, 0.158, 0.9953], ["S", 0.5279, 0.1587, 0.1093], ["W", 0.0287, 0.8236, 0.0536], ["S", 0.6952, 0.4909, 0.9951], ["S", 0.696, 0.4917, 0.1113], ["W", 0.0288, 0.3244, 0.054], ["S", 0.6982, 0.9919, 0.9945], ["S", 0.6957, 0.9896, 0.1094], ["O", 0.6065, 0.2665, 0.2563], ["O", 0.7378, 0.9076, 0.4231], ["Mg", 0.8791, 0.0367, 0.2872], ["Mg", 0.9993, 0.6174, 0.2706], ["Mg", 0.4015, 0.8929, 0.5997], ["Mg", 0.2972, 0.6252, 0.3645], ["Mg", 0.974, 0.8347, 0.7302], ["O", 0.0608, 0.1369, 0.6113], ["O", 0.2606, 0.6788, 0.5755], ["Mg", 0.4649, 0.1355, 0.3014], ["Mg", 0.1942, 0.2666, 0.8883], ["Ba", 0.9945, 0.9183, 0.8763], ["O", 0.7141, 0.5241, 0.8711], ["O", 0.3333, 0.8696, 0.6699], ["Ba", 0.822, 0.1099, 0.6347], ["O", 0.0193, 0.3388, 0.5572], ["Mg", 0.3344, 0.4472, 0.7066], ["Mg", 0.7681, 0.0271, 0.8821], ["O", 0.9327, 0.7622, 0.5149], ["O", 0.2119, 0.4474, 0.6515], ["Mg", 0.9428, 0.6629, 0.4573], ["Mg", 0.0864, 0.4175, 0.3035], ["O", 0.6418, 0.6008, 0.2405], ["Mg", 0.137, 0.8035, 0.6507], ["O", 0.569, 0.2054, 0.7785], ["O", 0.7714, 0.7926, 0.7345], ["Mg", 0.4286, 0.1591, 0.3968], ["O", 0.2127, 0.4077, 0.3496], ["Mg", 0.0335, 0.1728, 0.5375], ["Ba", 0.5786, 0.0437, 0.212], ["O", 0.2435, 0.1339, 0.8608], ["Ba", 0.5834, 0.9509, 0.3513], ["O", 0.9761, 0.1469, 0.8966], ["O", 0.4154, 0.9459, 0.279], ["O", 0.6047, 0.2054, 0.3601], ["Mg", 0.4412, 0.7031, 0.5375], ["O", 0.9923, 0.6323, 0.6032], ["O", 0.6206, 0.7144, 0.5052], ["Mg", 0.3275, 0.5111, 0.8189], ["Ba", 0.4813, 0.432, 0.4958], ["O", 0.6718, 0.4762, 0.5616], ["Mg", 0.5526, 0.7091, 0.7491], ["Ba", 0.2725, 0.7703, 0.7585], ["O", 0.7071, 0.168, 0.4686], ["O", 0.5078, 0.6125, 0.6808], ["O", 0.3866, 0.4634, 0.8928], ["Mg", 0.0255, 0.9443, 0.6041], ["O", 0.3844, 0.2689, 0.6228], ["O", 0.9993, 0.0656, 0.3476], ["O", 0.9282, 0.4152, 0.8243], ["Mg", 0.3032, 0.8369, 0.4477], ["Mg", 0.1093, 0.133, 0.6828], ["O", 0.5762, 0.4957, 0.3383], ["Ba", 0.1582, 0.0658, 0.4518], ["O", 0.9213, 0.3194, 0.3572], ["Mg", 0.7108, 0.701, 0.6704], ["O", 0.3719, 0.2893, 0.4173], ["O", 0.9218, 0.6665, 0.2133], ["Mg", 0.5391, 0.7481, 0.4417], ["Mg", 0.8345, 0.6546, 0.5726], ["Mg", 0.2444, 0.8483, 0.3219], ["O", 0.4105, 0.5208, 0.5748], ["Mg", 0.8165, 0.0738, 0.4663], ["O", 0.8226, 0.1023, 0.8101], ["Mg", 0.8915, 0.7919, 0.256], ["Mg", 0.5961, 0.6627, 0.3038], ["O", 0.8949, 0.3679, 0.6515], ["Mg", 0.3321, 0.1225, 0.5697], ["O", 0.1257, 0.6971, 0.4746], ["O", 0.016, 0.2073, 0.4524], ["Mg", 0.5976, 0.6153, 0.8684], ["O", 0.3739, 0.0394, 0.456], ["O", 0.9693, 0.4166, 0.2491], ["O", 0.9412, 0.1264, 0.7107], ["Mg", 0.7586, 0.2807, 0.4088], ["O", 0.2333, 0.2114, 0.5308], ["O", 0.7613, 0.1101, 0.2756], ["O", 0.8194, 0.7994, 0.6114], ["Ba", 0.1451, 0.4726, 0.4804], ["O", 0.3216, 0.8088, 0.3804], ["Mg", 0.7075, 0.8375, 0.5638], ["Mg", 0.1207, 0.0136, 0.3096], ["O", 0.6951, 0.5127, 0.6695], ["O", 0.5424, 0.8725, 0.7761], ["Mg", 0.6367, 0.0757, 0.7955], ["O", 0.8456, 0.4829, 0.4219], ["Mg", 0.8572, 0.9875, 0.7635], ["Ba", 0.4226, 0.1395, 0.6929], ["Mg", 0.3893, 0.6361, 0.6294], ["Mg", 0.5434, 0.4591, 0.6163], ["O", 0.0256, 0.9705, 0.7858], ["Mg", 0.1209, 0.7446, 0.5459], ["Mg", 0.9689, 0.5193, 0.3646], ["O", 0.4902, 0.6907, 0.3515], ["O", 0.0127, 0.0132, 0.244], ["O", 0.1918, 0.9222, 0.5831], ["Mg", 0.7482, 0.5542, 0.3751], ["Mg", 0.9696, 0.2657, 0.8425], ["Mg", 0.5263, 0.8355, 0.8489], ["Ba", 0.758, 0.3145, 0.5544], ["O", 0.83, 0.5064, 0.3151], ["Mg", 0.3992, 0.4505, 0.3782], ["O", 0.5273, 0.569, 0.8011], ["Mg", 0.184, 0.1686, 0.7927], ["O", 0.132, 0.6077, 0.3208], ["O", 0.3317, 0.6807, 0.8542], ["O", 0.055, 0.8141, 0.2968], ["O", 0.5892, 0.0301, 0.8692], ["O", 0.269, 0.2502, 0.7281], ["Mg", 0.0829, 0.4855, 0.6091], ["Ba", 0.695, 0.482, 0.7686], ["Mg", 0.774, 0.2876, 0.299], ["Mg", 0.65, 0.449, 0.2786], ["Ba", 0.4995, 0.2056, 0.8705], ["Mg", 0.8792, 0.5338, 0.6624], ["Mg", 0.8087, 0.8146, 0.4768], ["O", 0.7772, 0.8347, 0.303], ["Mg", 0.2478, 0.3293, 0.5975], ["O", 0.8572, 0.9944, 0.5254], ["O", 0.499, 0.0868, 0.5662], ["O", 0.8547, 0.7372, 0.4122], ["Mg", 0.0474, 0.2436, 0.3814], ["O", 0.4568, 0.838, 0.4846], ["O", 0.2966, 0.5644, 0.7525], ["O", 0.1594, 0.3241, 0.8224], ["O", 0.091, 0.9469, 0.6755], ["Mg", 0.8465, 0.8777, 0.3718], ["Ba", 0.0255, 0.3831, 0.7342], ["Mg", 0.5199, 0.0375, 0.4965], ["O", 0.5466, 0.8309, 0.5968], ["O", 0.3743, 0.5589, 0.4369], ["O", 0.6873, 0.8199, 0.8773], ["O", 0.0029, 0.6718, 0.7142], ["O", 0.2951, 0.0632, 0.3402], ["H", 0.9501, 0.3769, 0.2164], ["H", 0.6104, 0.5906, 0.2068], ["H", 0.8528, 0.6, 0.191], ["H", 0.0485, 0.0487, 0.2114], ["H", 0.7535, 0.523, 0.9029], ["H", 0.9072, 0.4663, 0.8482], ["H", 0.3772, 0.511, 0.9213], ["H", 0.2844, 0.6641, 0.8856]]}, "structure_after_r2scan": {"lattice_angstrom": [[10.97, 0.0, 0.0], [-5.485, 9.5, 0.0], [0.0, 0.0, 26.889]], "sites_fractional": [["W", 0.2515, 0.6681, 0.0518], ["S", 0.9204, 0.3348, 0.9931], ["S", 0.9181, 0.3333, 0.1104], ["W", 0.4191, 0.0007, 0.0512], ["S", 0.0852, 0.6678, 0.9934], ["S", 0.0861, 0.6677, 0.1107], ["W", 0.2535, 0.1677, 0.0529], ["S", 0.919, 0.8334, 0.9942], ["S", 0.9191, 0.8352, 0.1103], ["W", 0.4188, 0.5005, 0.0523], ["S", 0.0888, 0.1688, 0.994], ["S", 0.0852, 0.1668, 0.1107], ["W", 0.5857, 0.8341, 0.0511], ["S", 0.251, 0.501, 0.9946], ["S", 0.2517, 0.5012, 0.1105], ["W", 0.5856, 0.3355, 0.0517], ["S", 0.2519, 0.0014, 0.9936], ["S", 0.2535, 0.0001, 0.1107], ["W", 0.7517, 0.6678, 0.0521], ["S", 0.4183, 0.3337, 0.9939], ["S", 0.4201, 0.3352, 0.111], ["W", 0.9197, 0.0017, 0.0514], ["S", 0.5846, 0.666, 0.9933], ["S", 0.5854, 0.6683, 0.1102], ["W", 0.7533, 0.1682, 0.051], ["S", 0.4187, 0.8339, 0.9927], ["S", 0.419, 0.8337, 0.1093], ["W", 0.9201, 0.5011, 0.0522], ["S", 0.5858, 0.1687, 0.9929], ["S", 0.5863, 0.1697, 0.1085], ["W", 0.0862, 0.834, 0.0524], ["S", 0.7537, 0.5018, 0.9939], ["S", 0.7524, 0.5012, 0.1101], ["W", 0.0848, 0.3333, 0.0522], ["S", 0.7527, 0.0009, 0.9929], ["S", 0.7527, 0.0011, 0.1095], ["O", 0.5995, 0.2593, 0.2543], ["O", 0.7236, 0.902, 0.4229], ["Mg", 0.8735, 0.0305, 0.2869], ["Mg", 0.9974, 0.6144, 0.2713], ["Mg", 0.3906, 0.8963, 0.6023], ["Mg", 0.2966, 0.622, 0.3618], ["Mg", 0.9541, 0.834, 0.7291], ["O", 0.0427, 0.1403, 0.6118], ["O", 0.2491, 0.6831, 0.5794], ["Mg", 0.4564, 0.1335, 0.3015], ["Mg", 0.1683, 0.259, 0.8894], ["Ba", 0.9656, 0.9096, 0.8717], ["O", 0.6876, 0.5156, 0.8727], ["O", 0.3166, 0.8734, 0.6714], ["Ba", 0.8002, 0.11, 0.6357], ["O", 0.0092, 0.3466, 0.5548], ["Mg", 0.3119, 0.4509, 0.7091], ["Mg", 0.7462, 0.0233, 0.8852], ["O", 0.9205, 0.7578, 0.5139], ["O", 0.1926, 0.446, 0.6526], ["Mg", 0.928, 0.6539, 0.4572], ["Mg", 0.0818, 0.4146, 0.3033], ["O", 0.663, 0.6028, 0.2364], ["Mg", 0.1206, 0.8046, 0.6504], ["O", 0.5472, 0.2019, 0.7825], ["O", 0.7511, 0.7922, 0.7356], ["Mg", 0.4202, 0.1495, 0.3985], ["O", 0.2005, 0.3923, 0.3489], ["Mg", 0.019, 0.1757, 0.5382], ["Ba", 0.5666, 0.0267, 0.2133], ["O", 0.2153, 0.1246, 0.8625], ["Ba", 0.5748, 0.9382, 0.3479], ["O", 0.9521, 0.1502, 0.903], ["O", 0.4029, 0.9462, 0.2769], ["O", 0.5942, 0.1971, 0.3589], ["Mg", 0.4293, 0.7067, 0.5431], ["O", 0.9766, 0.6328, 0.6035], ["O", 0.6084, 0.7154, 0.5082], ["Mg", 0.3015, 0.5066, 0.8197], ["Ba", 0.4733, 0.4368, 0.4956], ["O", 0.6588, 0.4746, 0.5612], ["Mg", 0.5362, 0.7127, 0.7525], ["Ba", 0.2547, 0.7748, 0.7585], ["O", 0.6886, 0.1589, 0.4685], ["O", 0.4856, 0.6184, 0.6855], ["O", 0.363, 0.4492, 0.8953], ["Mg", 0.0112, 0.9488, 0.6054], ["O", 0.3659, 0.2659, 0.6235], ["O", 0.9883, 0.0577, 0.349], ["O", 0.9036, 0.4146, 0.8282], ["Mg", 0.2871, 0.829, 0.4478], ["Mg", 0.0894, 0.1377, 0.6836], ["O", 0.5657, 0.4936, 0.3344], ["Ba", 0.1459, 0.067, 0.4525], ["O", 0.909, 0.3127, 0.3556], ["Mg", 0.6861, 0.7026, 0.6706], ["O", 0.3718, 0.2878, 0.4183], ["O", 0.9413, 0.6748, 0.2097], ["Mg", 0.5315, 0.7567, 0.4482], ["Mg", 0.8209, 0.6556, 0.5723], ["Mg", 0.2383, 0.8419, 0.3231], ["O", 0.3977, 0.5225, 0.5768], ["Mg", 0.8043, 0.0717, 0.4657], ["O", 0.8018, 0.0951, 0.8144], ["Mg", 0.8907, 0.7855, 0.2557], ["Mg", 0.5922, 0.658, 0.2962], ["O", 0.8747, 0.3679, 0.6513], ["Mg", 0.3172, 0.1224, 0.5698], ["O", 0.1102, 0.6831, 0.475], ["O", 0.0027, 0.2103, 0.4519], ["Mg", 0.5723, 0.6076, 0.8707], ["O", 0.3541, 0.0297, 0.4579], ["O", 0.9641, 0.4123, 0.2489], ["O", 0.9209, 0.1293, 0.7123], ["Mg", 0.7457, 0.2718, 0.4082], ["O", 0.221, 0.218, 0.5305], ["O", 0.7545, 0.1028, 0.2732], ["O", 0.8056, 0.7993, 0.6125], ["Ba", 0.1526, 0.4731, 0.4796], ["O", 0.3233, 0.8072, 0.3813], ["Mg", 0.6977, 0.8424, 0.5652], ["Mg", 0.1122, 0.007, 0.3117], ["O", 0.6739, 0.5149, 0.6703], ["O", 0.5203, 0.8701, 0.7816], ["Mg", 0.6164, 0.0728, 0.7997], ["O", 0.8289, 0.4738, 0.4211], ["Mg", 0.8367, 0.9887, 0.7635], ["Ba", 0.3921, 0.1364, 0.695], ["Mg", 0.3698, 0.6347, 0.6322], ["Mg", 0.5283, 0.4525, 0.6153], ["O", 0.0047, 0.97, 0.7853], ["Mg", 0.1078, 0.7442, 0.546], ["Mg", 0.9577, 0.5118, 0.3651], ["O", 0.4572, 0.6901, 0.3214], ["O", 0.0074, 0.0072, 0.2443], ["O", 0.1735, 0.9231, 0.5831], ["Mg", 0.7338, 0.5464, 0.3741], ["Mg", 0.945, 0.2661, 0.8453], ["Mg", 0.5003, 0.8308, 0.8539], ["Ba", 0.7493, 0.3155, 0.5514], ["O", 0.8225, 0.5029, 0.3139], ["Mg", 0.3874, 0.433, 0.3739], ["O", 0.5032, 0.5674, 0.8035], ["Mg", 0.1605, 0.1684, 0.7932], ["O", 0.1238, 0.6023, 0.3227], ["O", 0.3098, 0.6716, 0.86], ["O", 0.05, 0.8088, 0.2981], ["O", 0.5679, 0.0276, 0.8749], ["O", 0.2486, 0.2543, 0.73], ["Mg", 0.0665, 0.4874, 0.6091], ["Ba", 0.6702, 0.4826, 0.7665], ["Mg", 0.7675, 0.2802, 0.2979], ["Mg", 0.6452, 0.4418, 0.2774], ["Ba", 0.4767, 0.2062, 0.8712], ["Mg", 0.8587, 0.5344, 0.6617], ["Mg", 0.7963, 0.8101, 0.4773], ["O", 0.7736, 0.8281, 0.3024], ["Mg", 0.233, 0.331, 0.5985], ["O", 0.8462, 0.9938, 0.5248], ["O", 0.4842, 0.0866, 0.5673], ["O", 0.8374, 0.7274, 0.4124], ["Mg", 0.031, 0.2363, 0.3806], ["O", 0.4357, 0.8305, 0.4887], ["O", 0.2657, 0.5614, 0.7552], ["O", 0.1333, 0.3193, 0.8251], ["O", 0.0784, 0.9524, 0.6766], ["Mg", 0.8349, 0.8702, 0.3721], ["Ba", 0.0007, 0.3864, 0.7347], ["Mg", 0.5021, 0.0323, 0.4985], ["O", 0.5379, 0.8358, 0.6], ["O", 0.3878, 0.5754, 0.4231], ["O", 0.662, 0.8132, 0.8829], ["O", 0.9824, 0.6704, 0.7144], ["O", 0.2875, 0.0602, 0.3416], ["H", 0.9441, 0.3699, 0.2166], ["H", 0.6342, 0.5914, 0.2023], ["H", 0.8656, 0.5994, 0.1917], ["H", 0.0541, 0.0499, 0.2137], ["H", 0.739, 0.5207, 0.9024], ["H", 0.8531, 0.4464, 0.8486], ["H", 0.3449, 0.5065, 0.9179], ["H", 0.2479, 0.6531, 0.8876]]}, "definitions": "The barrier for holes is the channel's valence edge less the insulator's, and that for electrons is the insulator's conduction edge less the channel's. By our own rule, the glass's valence edge passes over one filled level for every 20 anions, which in oxides usually puts it 0.2 to 0.7 eV under the highest, and with nitrogen can put it further. Its conduction edge passes over up to as many empty levels that are spread over fewer than ten atoms.", "run_times": ["r²SCAN and HSE06 on the channel in our DFT code, 2 runs (3 to 12 atoms): 22 to 28 s each on 16 vCPUs (AMD EPYC, Intel Xeon).", "melt, quench and vibrations of the glass with PET-MAD, 6 runs (120 atoms): 1,067 to 2,972 s each on 4 vCPUs (AMD EPYC, Intel Xeon).", "r²SCAN relaxation of the glass in our DFT code, 6 runs (120 atoms): 136 to 436 s each on 16 vCPUs (AMD EPYC, Intel Xeon).", "levels of the glass in our DFT code, once with HSE06 and twice with dielectric-dependent PBE0, 6 runs (120 atoms): 425 to 1,077 s each on 16 vCPUs (AMD EPYC, Intel Xeon).", "melt and quench of the film with PET-MAD, 16 runs (142 atoms): 2,231 to 6,253 s each on 4 vCPUs (AMD EPYC).", "relaxation of the sheet on the film with PET-MAD and D3, 16 runs (178 atoms): 315 to 728 s each on 4 vCPUs (AMD EPYC).", "r²SCAN+rVV10 relaxation of the stack in our DFT code, 16 runs (178 atoms): 97 to 326 s each on 16 vCPUs (AMD EPYC, Intel Xeon)."]}